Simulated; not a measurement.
{"formula": "Ag4Zn4Ga", "space_group": "I4/mmm", "property": "plasma frequency and Fermi velocity", "method": {"name": "r²SCAN", "program": "The DFT code and BoltzTraP2 26.3.1", "known_error": "In our tests on 28 metals, its plasma frequencies missed the measured ones by 13% in the median and were mostly too high, most of all in the magnets Fe and FeSn, at 1.7 and 2.6 times the measured."}, "notes": ["BoltzTraP2 interpolated the bands from 2418 irreducible k-points. The sums over the Fermi surface are at 300 K, without spin–orbit coupling. The plasma frequency is Drude's, unscreened. All electrons are taken to have one mean free path λ, which isn't calculated. Correlations that make electrons heavier are left out."], "structure": {"cell": {"a": 8.648, "c": 3.778}, "sites": [["Ag", "8h", 0.3342, 0.3342, 0], ["Zn", "8i", 0.3411, 0, 0], ["Ga", "2a", 0, 0, 0]], "relaxed_in": "r²SCAN", "starting_structure": "a calculated one from the Alexandria database"}, "values": {"plasma_frequency_eV": 7.82, "rms_fermi_velocity_1e5_m_per_s": 12.5, "resistivity_times_mean_free_path_1e-16_ohm_m2": 10.5, "lowest_plasma_frequency_eV": 7.23, "highest_plasma_frequency_eV": 8.87, "resistivity_times_mean_free_path_along_best_axis_1e-16_ohm_m2": 8.41, "resistivity_times_mean_free_path_along_worst_axis_1e-16_ohm_m2": 11.9}, "ground_state": {"method": "r²SCAN", "program": "dft", "energy_above_hull_meV_per_atom": 54, "magnetic_order": "none"}, "notes_on_the_results": {"notes": ["The plasma frequency is 7.23 eV in the ab plane and 8.87 along c, with a root mean square of 7.82. On their own k-mesh, these sums have 0.24 states per eV and atom at the Fermi level.", "The resistivity times λ is 11.9 × 10⁻¹⁶ Ω m² in the ab plane and 8.41 along c, with a harmonic mean of 10.5."]}, "run_times": {"this_property": ["r²SCAN single point with band energies (9 atoms, 375 k-points, bands at 78 k-points): 15 s on 4 vCPUs (AMD EPYC).", "r²SCAN single point with band energies, 11 runs (9 atoms, 375 k-points): from 8 s (bands at 150 k-points) to 18 s (bands at 806 k-points) on 16 vCPUs (AMD EPYC), summing to 2.5 min.", "BoltzTraP2, band interpolation and Boltzmann transport, 5 runs (9 atoms, 6 bands): from 11 s (357 irreducible k-points) to 56 s (2,418 irreducible k-points) on 4 vCPUs (AMD EPYC), summing to 1.9 min.", "Together these used 49 vCPU-minutes."]}}